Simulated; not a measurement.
{"formula": "Ba3CrSn2O9", "space_group": "C2/m", "property": "band gap and magnetic moments under pressure", "method": {"name": "r²SCAN+U (U = 1 eV on Cr), from cells of slightly less and more volume with the shape and atoms relaxed, at 0 K", "program": "dft", "known_error": "In our tests of r²SCAN on nine mostly stiff crystals without moments, the gap's dE/d ln V was on average 1.0 eV from the measured one and its dE/dP 7 meV per GPa, though a soft crystal's error per GPa can be many times that, and those tests say nothing of a magnet's slopes."}, "notes": ["The slopes leave out spin–orbit coupling, which can change them.", "The remaining notes are on the crystal's structure and ground state.", "r²SCAN+U can choose the wrong magnetic order, or give one to a crystal that really has none.", "With a U, an order of the d orbitals can distort a crystal far more than it really does."], "caution": "Some of these results are doubtful; see the notes after them.", "values": {"gap_slope_with_pressure_meV_per_GPa": 3.4, "gap_slope_with_log_volume_eV": -0.55, "least_direct_gap_slope_with_log_volume_eV": -0.59, "log_moment_slope_with_log_volume": 0.59, "hydrostatic_bulk_modulus_GPa": 162}, "structure": {"cell": {"a": 9.989, "b": 5.724, "c": 7.039, "beta": 90.59}, "sites": [["Ba", "2a", 0, 0, 0], ["Ba", "4i", 0.3322, 0, 0.6633], ["Cr", "2c", 0, 0, 0.5], ["Sn", "4i", 0.3335, 0, 0.1722], ["O", "2b", 0, 0.5, 0], ["O", "4e", 0.25, 0.25, 0], ["O", "4i", 0.1665, 0, 0.3399], ["O", "8j", 0.0775, 0.2393, 0.6597]], "relaxed_in": "r²SCAN+U (U = 1 eV on Cr)", "starting_structure": "a calculated one, made by putting other elements into a structure from the Materials Project or the Crystallography Open Database and relaxing it with the learned potential PET-OMat"}, "ground_state": {"method": "r²SCAN+U", "program": "dft", "energy_above_hull_meV_per_atom": 55, "band_gap_eV": 0.71, "band_gap_with_spin_orbit_eV": 0.71, "magnetic_order": "antiferromagnetic"}, "notes_on_the_results": {"notes": ["With 2% less and more volume (steps of 0.02 in ln V), and the shape and atoms relaxed, in the same magnetic order, the pressure changes by +3.40 and −3.08 GPa, which is a bulk modulus of 162 GPa. Each 1% of volume changes a by 0.34%, b by 0.32% and c by 0.33%, and the angles too.", "The r²SCAN+U gap changes by +10 meV when squeezed and by −12 meV when stretched, so dE/d ln V is −0.55 eV and dE/dP is 3.4 meV per GPa.", "The least direct gap changes by +11 meV when squeezed and by −13 meV when stretched, so its dE/d ln V is −0.59 eV and its dE/dP is 3.7 meV per GPa.", "The integral of the spin density's size, which is 0.16 μB per atom, changes by −1.14% when squeezed and by +1.23% when stretched, so d ln m/d ln V is 0.59.", "A slope of under 1 eV in the volume is within the method's error, so even its sign is unsure.", "The remaining notes are on the crystal's structure and ground state.", "The crystal's relaxation began in space group P-3m1 with 15 atoms in the primitive cell, and didn't keep that symmetry.", "In our tests on oxides of tetravalent or pentavalent Cr, so narrow a gap in r²SCAN with a U was typically a quarter of HSE06's. So it may be several times too narrow, though the only one that we could set against measurement was too wide."]}, "run_times": {"this_property": ["r²SCAN+U relaxation in a fixed cell, 7 runs (30 atoms, 96 k-points, spin-polarised): from 36 s (1 step) to 84 s (5 steps) on 16 vCPUs (AMD EPYC), summing to 7.3 min.", "r²SCAN+U single point with band energies, 3 runs (30 atoms, 96 k-points, bands at 34 k-points, spin-polarised): 34 to 50 s each on 16 vCPUs (AMD EPYC), summing to 2.0 min.", "Together these used 2.5 vCPU-hours."]}}